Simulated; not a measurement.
{"material": "amorphous SiO₂/largely crystalline HfO₂ with an oxide layer of 75% P and 25% Nb", "family": "dipole layers between amorphous silica and largely crystalline hafnia", "design": {"dopant": "Nb", "codopant": "P", "share": 75}, "added_cations_1e14_per_cm2": {"Nb": 1.81, "P": 5.44}, "method": "Learned potentials made this structure. NEP89 quenched the two films, and PET-MAD relaxed them, and then, with every mass set to 25 u, melted the middle of the stack at 5000 K, held it at 3200 K for 4.5 ps, cooled it to 1400 K in 9 ps and then to 100 K, and relaxed it. r²SCAN at 500 eV (PAW, Γ point, dipole correction) then relaxed it for up to 12 steps, towards 0.12 eV/Å. Atoms tagged 0 stayed where the potentials put them, and those tagged 2 moved as one body. The undoped stacks' and crystalline oxides' values were calculated beforehand in the DFT code, with the same PAW files. A threshold shift is the vacuum step of a blank, which is the same stack with a layer of HfO₂, less this stack's. Each film's order is measured by the strongest Bragg peak of its outermost 12 cations, which is 1 in a perfect crystal. With only that many atoms, even a glass has a sizeable peak by chance. They are mostly atoms that are held during the melt, so either film can be less ordered nearer the layer. A cell counts only if a chain of bonds to oxygen joins the silica to the hafnia. By our own rule, a bond is within 1.25 times the sum of two covalent radii, or 3.1 Å for Ag, Cd, Hg, Tl, Pb, Bi and Po. This test wasn't applied to the blank's cells, or to those of the check against measurements. In trials with P alone, no chain of bonds joined the silica to the hafnia in 3 of 16 cells. The shift of such a cell is that of two separate faces with the oxide between them, and not of a bonded gate stack.", "check_against_measurements": "This method missed its check: for six elements, differences between mean shifts were 0.32 V off, where 0.25 was allowed and predicting no change gives 0.44. That supports a large change's direction, and not its size. The other quantities are unchecked. No measured shift was compared for Nb. No measured shift was compared for P.", "limits": "There is no silicon channel, gate metal or fixed charge, and the layer was put at the interface by hand. The potentials have no explicit long-range electrostatics. PET-MAD's energies favour large dipoles more than r²SCAN's do, so it probably exaggerates differences between layers. The slab's free faces can set its gap. The melt's height is fixed by an assumed volume for each oxide, which the added thickness mostly repeats.", "zero_of_the_shifts": "The blank only adds HfO₂ to HfO₂, which should shift nothing, yet its vacuum step lies 0.26 ± 0.05 V from that of the stack with no layer, for an unknown cause. So the zero of these shifts is unsure by about that much, and those from the blank were mostly more negative than the measured ones.", "threshold_shift_of_all_cells_V": {"mean": -0.595, "standard_error": 0.086, "cells": 114, "mean_from_the_stack_with_no_layer": -0.318}, "r2SCAN": {"vacuum_step_hafnia_less_silica_eV": -0.349, "slab_gap_eV": 3.298, "highest_filled_state_shares": {"Si": 0.0, "O": 0.95, "Hf": 0.04, "Nb": 0.0, "P": 0.0}, "lowest_empty_state_shares": {"Si": 0.02, "O": 0.32, "Hf": 0.0, "Nb": 0.65, "P": 0.01}, "threshold_shift_V": -1.563, "largest_force_left_eV_per_angstrom": 0.102, "dopants": {"Nb": {"effective_coordination_number": 4.16, "oxygen_bond_angstrom": 1.886, "share_of_its_oxygens_on_Si": 0.33, "share_of_its_oxygens_on_Hf": 0.22}, "P": {"effective_coordination_number": 3.92, "oxygen_bond_angstrom": 1.538, "share_of_its_oxygens_on_Si": 0.13, "share_of_its_oxygens_on_Hf": 0.65}}, "strongest_Bragg_peak_of_the_outermost": {"Hf": 1.0, "Si": 0.78}, "fewest_bonds_to_cut_to_part_the_films": 6, "Si_O_Si_bridges": 45, "oxygens_on_one_Si": 6, "O_O_bonds": 0}, "structure_from_the_learned_potentials": {"cell_angstrom": [10.5, 10.5, 30.0], "elements": "Si Si O O O O Si Si O Si Si Si O O Si O O O O O Si Si Si O Si Si O O Si Si O Si O O O O O Si Si O O O O O O O O O O O Si O Si O O O Si O O O Si O O O O O O O O Si Si O O O O O O O O Hf Hf O Hf Hf O O Hf O O Hf Hf O O O Hf O O O O O O O Hf O O Hf Hf Hf Hf O O Hf Hf O O O Hf Hf O O O O O O Hf O O Hf Hf O O O O Hf O O Hf O O O Hf O Hf O O O Nb O O O P O P P P O Nb O O O O O O O P O O O P O O O", "tags": "0101000101110111110101010110000011101111000110111011010110100001100110101222221122222221122112121212111111122221122122211121221212122111112211111111111111111111111111111111", "positions_angstrom": [[0.085, 1.847, 6.224], [1.047, 8.099, 9.189], [5.733, 1.923, 8.887], [9.977, 1.776, 12.181], [9.48, 2.924, 5.593], [9.494, 8.159, 6.164], [8.336, 3.964, 6.22], [1.231, 8.464, 12.159], [6.788, 7.422, 5.935], [3.138, 2.424, 11.274], [6.767, 1.38, 10.008], [3.7, 10.144, 12.574], [6.843, 3.628, 5.646], [3.528, 3.14, 12.656], [5.666, 8.835, 10.695], [2.093, 5.122, 14.14], [6.402, 7.438, 11.11], [10.331, 9.046, 12.676], [8.656, 5.58, 6.116], [1.379, 8.806, 10.594], [0.212, 9.227, 6.516], [0.125, 3.058, 11.421], [4.4, 2.756, 8.492], [7.138, 4.898, 12.373], [8.275, 7.118, 6.596], [8.918, 7.211, 9.598], [1.572, 2.531, 11.011], [4.267, 8.167, 5.153], [3.259, 9.254, 5.903], [3.869, 7.798, 8.272], [1.657, 8.867, 5.792], [5.261, 3.991, 5.907], [7.951, 2.396, 13.506], [8.407, 5.994, 10.516], [10.112, 6.013, 14.36], [4.216, 2.88, 5.282], [4.824, 9.163, 12.027], [8.906, 1.101, 13.197], [7.461, 6.395, 11.771], [3.761, 3.109, 9.933], [1.594, 2.156, 5.675], [10.28, 0.24, 6.028], [2.362, 7.375, 8.7], [4.741, 8.267, 9.52], [2.377, 9.293, 12.925], [8.092, 7.309, 8.217], [8.27, 1.601, 9.392], [6.413, 10.268, 10.284], [6.541, 2.391, 11.371], [3.715, 9.208, 7.474], [6.892, 3.304, 12.7], [8.851, 8.598, 10.485], [5.203, 6.975, 5.832], [4.861, 6.326, 14.629], [8.313, 3.641, 7.801], [8.417, 10.155, 17.246], [8.835, 8.862, 12.109], [0.012, 2.103, 7.826], [10.466, 6.91, 9.29], [4.516, 6.73, 7.272], [3.172, 1.799, 5.952], [5.078, 5.465, 5.207], [3.427, 1.845, 7.563], [0.204, 4.376, 12.384], [9.896, 3.466, 10.028], [3.462, 0.288, 5.396], [4.916, 3.97, 7.519], [3.521, 0.852, 11.524], [8.166, 10.313, 12.461], [9.313, 2.744, 8.694], [0.786, 5.579, 13.295], [0.502, 9.185, 8.134], [9.437, 0.519, 14.599], [4.316, 4.278, 23.034], [1.84, 2.522, 24.792], [4.649, 6.027, 24.846], [9.898, 2.52, 24.846], [1.84, 6.025, 24.792], [1.74, 1.643, 18.658], [9.861, 6.175, 19.879], [3.206, 9.524, 23.319], [7.089, 9.526, 24.79], [5.794, 7.773, 24.42], [0.542, 4.27, 24.421], [4.316, 0.775, 23.035], [1.788, 7.775, 22.833], [0.541, 7.771, 24.42], [1.467, 5.925, 19.081], [8.312, 7.59, 19.02], [0.544, 0.77, 24.422], [8.457, 9.523, 23.319], [9.817, 2.147, 18.037], [8.338, 6.194, 21.203], [9.568, 0.772, 23.034], [5.069, 4.549, 20.089], [7.039, 7.771, 22.833], [4.179, 8.557, 15.426], [1.84, 9.523, 24.792], [10.344, 3.935, 20.172], [7.09, 6.026, 24.793], [6.303, 2.234, 16.184], [2.595, 9.471, 21.282], [7.07, 7.741, 20.688], [6.67, 4.668, 16.196], [5.957, 6.412, 19.605], [2.082, 7.58, 20.71], [1.742, 4.403, 20.705], [3.205, 6.027, 23.319], [5.791, 0.773, 24.421], [4.648, 9.524, 24.846], [7.086, 2.523, 24.791], [6.476, 1.186, 20.849], [7.219, 5.923, 17.821], [9.899, 6.021, 24.844], [1.789, 4.274, 22.836], [5.523, 9.312, 20.806], [8.455, 2.521, 23.32], [8.456, 6.022, 23.318], [4.646, 2.527, 24.847], [8.182, 9.495, 20.986], [2.625, 2.6, 21.19], [0.12, 0.365, 20.317], [9.566, 4.269, 23.035], [8.127, 2.364, 21.123], [3.206, 2.526, 23.319], [7.038, 0.773, 22.834], [8.933, 5.026, 18.456], [5.791, 4.275, 24.422], [8.596, 3.16, 19.315], [7.036, 4.275, 22.836], [0.718, 6.054, 21.386], [1.789, 0.776, 22.834], [9.567, 7.772, 23.032], [9.55, 9.565, 19.389], [0.232, 8.096, 20.005], [3.332, 5.879, 21.148], [6.477, 0.467, 17.237], [3.462, 4.327, 18.962], [4.317, 7.776, 23.032], [9.898, 9.521, 24.846], [2.034, 0.787, 20.563], [7.19, 1.355, 18.949], [2.272, 5.171, 17.448], [5.367, 2.741, 20.888], [3.531, 6.557, 16.732], [8.238, 7.467, 12.764], [9.994, 10.057, 16.222], [0.771, 1.124, 16.346], [6.314, 9.933, 15.359], [4.18, 5.681, 12.165], [4.612, 9.454, 19.522], [4.017, 0.372, 19.639], [4.695, 7.105, 15.914], [4.792, 10.015, 15.341], [0.802, 2.088, 17.555], [4.421, 0.339, 16.55], [3.917, 4.785, 13.587], [1.257, 3.472, 17.06], [5.799, 3.559, 13.989], [5.702, 9.487, 18.409], [1.22, 6.864, 12.406], [10.202, 8.293, 15.405], [0.329, 9.508, 17.762], [4.218, 0.161, 14.056], [10.025, 6.761, 15.743], [5.934, 7.242, 16.754], [4.282, 3.853, 15.802], [6.669, 4.122, 18.893], [5.768, 3.568, 15.67], [0.698, 6.28, 16.573], [3.638, 8.297, 19.323], [8.66, 6.573, 16.337]]}, "structure_after_r2SCAN": {"cell_angstrom": [10.5, 10.5, 30.0], "elements": "Si Si O O O O Si Si O Si Si Si O O Si O O O O O Si Si Si O Si Si O O Si Si O Si O O O O O Si Si O O O O O O O O O O O Si O Si O O O Si O O O Si O O O O O O O O Si Si O O O O O O O O Hf Hf O Hf Hf O O Hf O O Hf Hf O O O Hf O O O O O O O Hf O O Hf Hf Hf Hf O O Hf Hf O O O Hf Hf O O O O O O Hf O O Hf Hf O O O O Hf O O Hf O O O Hf O Hf O O O Nb O O O P O P P P O Nb O O O O O O O P O O O P O O O", "tags": "0101000101110111110101010110000011101111000110111011010110100001100110101222221122222221122112121212111111122221122122211121221212122111112211111111111111111111111111111111", "positions_angstrom": [[0.085, 1.847, 6.224], [1.074, 8.138, 9.206], [5.733, 1.923, 8.887], [9.941, 1.948, 12.119], [9.48, 2.924, 5.593], [9.494, 8.159, 6.164], [8.336, 3.964, 6.22], [1.234, 8.638, 12.121], [6.788, 7.422, 5.935], [3.125, 2.521, 11.21], [6.762, 1.416, 10.025], [3.664, 10.287, 12.492], [6.843, 3.628, 5.646], [3.547, 3.239, 12.574], [5.62, 8.882, 10.686], [2.144, 5.244, 14.044], [6.347, 7.514, 11.181], [10.308, 9.205, 12.552], [8.656, 5.58, 6.116], [1.458, 8.926, 10.552], [0.212, 9.227, 6.516], [0.134, 3.189, 11.351], [4.4, 2.756, 8.492], [7.078, 5.009, 12.371], [8.275, 7.118, 6.596], [8.908, 7.279, 9.607], [1.561, 2.612, 10.954], [4.267, 8.167, 5.153], [3.259, 9.254, 5.903], [3.869, 7.798, 8.272], [1.657, 8.867, 5.792], [5.261, 3.991, 5.907], [7.923, 2.528, 13.478], [8.382, 6.092, 10.552], [10.141, 6.109, 14.229], [4.216, 2.88, 5.282], [4.677, 9.195, 11.944], [8.883, 1.25, 13.122], [7.445, 6.508, 11.805], [3.759, 3.208, 9.887], [1.594, 2.156, 5.675], [10.28, 0.24, 6.028], [2.362, 7.375, 8.7], [4.793, 8.262, 9.473], [2.307, 9.534, 12.925], [8.092, 7.309, 8.217], [8.275, 1.623, 9.421], [6.378, 10.314, 10.307], [6.518, 2.475, 11.345], [3.715, 9.208, 7.474], [6.854, 3.404, 12.666], [8.781, 8.693, 10.434], [5.203, 6.975, 5.832], [5.002, 6.415, 14.362], [8.313, 3.641, 7.801], [8.59, 10.245, 17.048], [8.8, 8.999, 12.051], [0.012, 2.103, 7.826], [10.47, 6.98, 9.382], [4.516, 6.73, 7.272], [3.172, 1.799, 5.952], [5.078, 5.465, 5.207], [3.427, 1.845, 7.563], [0.263, 4.538, 12.256], [9.894, 3.563, 9.96], [3.462, 0.288, 5.396], [4.916, 3.97, 7.519], [3.518, 0.954, 11.399], [8.148, 10.466, 12.377], [9.313, 2.744, 8.694], [0.838, 5.718, 13.196], [0.502, 9.185, 8.134], [9.46, 0.679, 14.492], [4.48, 4.411, 22.726], [2.004, 2.656, 24.483], [4.813, 6.161, 24.537], [10.062, 2.654, 24.538], [2.004, 6.158, 24.484], [1.876, 1.846, 18.378], [10.024, 6.298, 19.566], [3.37, 9.658, 23.01], [7.252, 9.659, 24.482], [5.958, 7.907, 24.112], [0.706, 4.403, 24.113], [4.48, 0.909, 22.726], [1.952, 7.908, 22.525], [0.705, 7.904, 24.112], [1.674, 6.023, 18.792], [8.449, 7.728, 18.748], [0.708, 0.904, 24.113], [8.621, 9.657, 23.01], [9.963, 2.288, 17.695], [8.506, 6.343, 20.9], [9.732, 0.905, 22.725], [5.203, 4.643, 19.873], [7.203, 7.904, 22.525], [4.384, 8.686, 15.036], [2.004, 9.656, 24.483], [10.491, 4.069, 19.854], [7.254, 6.16, 24.485], [6.257, 2.388, 16.09], [2.739, 9.601, 20.958], [7.216, 7.885, 20.403], [6.716, 4.81, 16.008], [6.094, 6.548, 19.369], [2.244, 7.696, 20.396], [1.884, 4.521, 20.406], [3.369, 6.16, 23.011], [5.955, 0.907, 24.113], [4.812, 9.657, 24.537], [7.25, 2.656, 24.482], [6.667, 1.284, 20.563], [7.328, 6.08, 17.612], [10.063, 6.155, 24.535], [1.952, 4.407, 22.527], [5.642, 9.475, 20.576], [8.619, 2.654, 23.011], [8.62, 6.155, 23.01], [4.81, 2.66, 24.538], [8.312, 9.664, 20.684], [2.792, 2.731, 20.882], [0.275, 0.503, 20.024], [9.73, 4.403, 22.726], [8.295, 2.493, 20.825], [3.37, 2.659, 23.01], [7.202, 0.906, 22.526], [9.048, 5.155, 18.16], [5.955, 4.408, 24.114], [8.746, 3.288, 19.02], [7.2, 4.409, 22.527], [0.874, 6.181, 21.078], [1.953, 0.909, 22.526], [9.731, 7.906, 22.723], [9.706, 9.69, 19.121], [0.394, 8.212, 19.691], [3.498, 5.995, 20.853], [6.643, 0.575, 17.02], [3.654, 4.448, 18.67], [4.481, 7.909, 22.724], [10.062, 9.655, 24.537], [2.194, 0.923, 20.252], [7.378, 1.512, 18.657], [2.488, 5.27, 17.149], [5.522, 2.813, 20.615], [3.606, 6.778, 16.405], [8.232, 7.614, 12.753], [10.185, 10.19, 16.023], [0.978, 1.252, 16.056], [6.47, 10.148, 15.07], [3.999, 5.799, 11.929], [4.766, 9.58, 19.267], [4.145, 0.483, 19.294], [4.82, 7.25, 15.621], [4.947, 10.16, 15.108], [0.957, 2.246, 17.244], [4.554, 0.349, 16.382], [3.931, 4.941, 13.393], [1.392, 3.628, 16.736], [5.726, 3.648, 13.916], [5.931, 9.603, 18.215], [1.271, 7.043, 12.375], [10.369, 8.42, 15.195], [0.548, 9.674, 17.537], [4.311, 0.372, 13.885], [10.124, 6.911, 15.587], [6.037, 7.391, 16.484], [4.279, 4.078, 15.782], [6.806, 4.266, 18.679], [5.748, 3.727, 15.588], [0.778, 6.408, 16.416], [3.832, 8.402, 19.037], [8.742, 6.794, 16.151]]}, "notes_on_the_results": {"note": "This is one small cell. Its step scatters from cell to cell by 0.6 to 1.2 V, depending on the layer, so only the mean of many is a prediction. A state's shares are as the DFT code divides it among the atoms, and another division would give other shares. In 30 of the 114 cells in the mean, cutting 3 bonds or fewer would part the two films. The other 84 have a mean shift of −0.62 ± 0.10 V."}, "run_times": ["melt and quench of 2 cells with the learned potential PET-MAD, 64 runs (172 atoms): 2,128 to 6,033 s each on 4 vCPUs (AMD EPYC, Intel Xeon).", "r²SCAN relaxation, 127 runs (172 atoms): 105 to 955 s each on 16 vCPUs (AMD EPYC, Intel Xeon).", "HSE06 single point, 3 runs (172 atoms): 422 to 523 s each on 16 vCPUs (AMD EPYC, Intel Xeon)."]}